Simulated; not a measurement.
{"fragment": "SiH4", "formula": "SiH4", "covered_by": "PF3*, 5 in the cell, or 3.7 a nm²", "face": "Mo₃Si(110)", "about": "Part of a network of reactions for the thermal atomic layer deposition of Mo3Si on itself. The slab was cut from the crystal at rev-vdW-DF2's lattice (a = 4.891 Å), and is 6.7 Å thick, with its lowest 44% of atoms held and Si outermost. In rev-vdW-DF2 it had the lowest surface energy of 15 endings of 5 low-index faces that aren't polar, each in its smallest cell, at chemical potentials midway between those of the film's equilibria with its two neighbouring solids. In rev-vdW-DF2's tests of this slab with Cl, CO and an adatom, a finer k-mesh than the energies' moved an energy of adsorption by up to 0.008 eV (0.5%), a wider cell (where the site was the same) by 0.005 eV (0.3%), and more held layers by 0.05 eV (3.1%), where the percentages are of those energies' mean size.", "method": "Plane-wave PAW DFT in our DFT code. rev-vdW-DF2 made the structures and vibrations, from starts that learned potentials proposed, and r²SCAN+rVV10, optB88-vdW and RPBE are single points on those structures. optB88-vdW is close kin to rev-vdW-DF2, so their agreement shows little. RPBE has no dispersion, so it binds large fragments too weakly, to the slab and to each other. A star marks what is adsorbed. Energies are electronic, with no zero-point energy unless they say so. PET-MAD ran with D3 dispersion. The slab is Mo48Si24, with its lowest 32 atoms held, in a cell of 1.35 nm² by 27.5 Å, with a dipole correction. Its k-mesh is 2×2 shifted for structures and 3×3 shifted for energies, which are extrapolated from a Gaussian smearing of 0.2 eV. Each energy had a search for lower electronic states. rev-vdW-DF2's also tested for a magnet, and the other methods have spin only where it found one. In a bond or a structure the slab's atoms are marked (s) and the layer's (l), and z is from the slab's highest atom under the layer alone. Atoms count as bonded within 1.22 times the sum of their covalent radii plus 0.1 Å, and hollows of different stacking aren't told apart. Wavenumbers are with the slab held still, so by the reduced mass the stretch of a bond to one of its atoms is too low, by up to about half where that atom is much the lighter. The layer is held still too, so the stretch of a heavy atom's bond to one of its light atoms can be several times too low. The layer's copies are spectators, and whatever the equation names is added to them. Every structure has that same count, which stay whole on the slab but are arranged anew, and its energy is taken against the layer alone, as its own search arranged it, which needn't be the lowest way. What is added can squeeze the spectators into the rest of a small cell, which can cost more than on a wide face at this coverage. Only a metal atom that is added, bare or in a complex, may bond to spectators, and not if one of its ligands is their like. Any other bond to one counts as another species, and so as another step. Whether such a layer would form, or last at a process's temperature, isn't tested here.", "the_layer_alone_in_rev-vdW-DF2": {"copies_by_their_bonds": {"P to 1 Mo": 5}}, "known_errors": ["Against 9 binding energies of H, O and small molecules on Ru, Rh and Ir, derived from measurements, the mean absolute error was 0.33 eV (29% of the mean size) in rev-vdW-DF2, 0.49 (43%) in r²SCAN+rVV10, 0.33 (29%) in optB88-vdW and 0.29 (25%) in RPBE. In rev-vdW-DF2, all of them were too strong. RPBE's error is mostly that of NH₃ and two alkanes, which it binds too weakly or not at all. In rev-vdW-DF2, 7 differences between them of over 0.2 eV (0.61 on average) were 25% off, and 100% had the right sign. So rev-vdW-DF2 missed our pass mark (0.2 eV and 25%, with differences under 50% off and 85% right in sign). Trends between faces are barely tested. No measured case had a halogen, a precursor or a large ligand, or was on Mo or a compound.", "That check is of clean faces. Among spectators only two values were checked, water's binding among O on Ru and CO's barrier to burning among O on Rh (with 0.44 of a layer, against the measured 0.5), and the mean absolute error was 0.18 eV (20% of the mean size) in rev-vdW-DF2, 0.33 (37%) in r²SCAN+rVV10, 0.18 (21%) in optB88-vdW and 0.27 (30%) in RPBE. These are too few for a pass.", "A lower arrangement may exist. A fragment that is no step's reactant has seldom had such a start.", "Of 161 random states and tops on covered faces, a search twice as long from another seed found one lower by over 0.1 eV for 29 (18%), by 1.12 eV at most, and only a higher one for 25. It found one for 1 of the 2 that had none.", "In 14 random cases with no spin in the narrower cells, VASP's r²SCAN+rVV10 gave the saddles' heights over their two ends within 0.008 eV of this program's on average (1.0% of their mean size), and 0.04 eV at worst."], "search": "The learned potential PET-MAD relaxed 56 starts, and then 32 changes to the lowest. The starts brought the free molecule down onto the layer or into a hole in it, or took its poses from the clean face, so a lower form may lie behind a barrier. Some were set aside, as a spectator rose out of contact with the slab (3 starts). Another learned potential relaxed the lowest again. DFT relaxed 5 of the proposed structures.", "reaction": "SiH4(g) → SiH4*", "its_energy_eV": {"covered": {"rev-vdW-DF2": -1.02, "r²SCAN+rVV10": -1.17, "optB88-vdW": -0.91, "RPBE": -0.16, "range": "1.01 eV, 124% of their mean size (0.26 eV without RPBE)", "signs": "agree"}, "clean": {"rev-vdW-DF2": -1.39, "r²SCAN+rVV10": -1.52, "optB88-vdW": -1.25, "RPBE": -0.84}}, "rise_from_the_clean_face_eV": {"rev-vdW-DF2": 0.37, "r²SCAN+rVV10": 0.35, "optB88-vdW": 0.34, "RPBE": 0.67, "range": "0.33 eV, 76% of their mean size (0.03 eV without RPBE)", "signs": "agree"}, "entrance": "PET-MAD pressed the molecule through the layer onto the slab and lifted it off in several ways, and DFT relaxed only the highest point of the lowest one or two, with the height of its centre held and springs that keep its bonds from stretching far, which can raise it. A point whose layer then moved by over 0.8 Å is passed over, so the easiest way in may be lower. It lay 4.6 Å from the slab, and at -0.12 eV against the free molecule in rev-vdW-DF2. So no clear barrier over the gas was seen, but the potential may hide one further in.", "in_rev-vdW-DF2": {"bonded": "Si to 2 Mo and 2 Si; H to 1 Mo (×2)", "bonded_on_the_clean_face": "Si to 2 Mo and 2 Si; H to 1 Mo (×2)", "bonds_to_the_slab_Å": {"Si1–Mo(s)": [2.65, 2.65], "Si1–Si(s)": [2.76, 2.78], "H3–Mo(s)": [1.82], "H4–Mo(s)": [1.81]}, "own_bonds_Å": {"Si1–H2": 1.49, "Si1–H3": 1.7, "Si1–H4": 1.71, "Si1–H5": 1.49}, "bader_charge_e": -0.26, "bader_charges_e": {"Si1": 2.0, "H2": -0.62, "H3": -0.51, "H4": -0.51, "H5": -0.62}, "work_function_eV": {"the_layer_alone": 5.36, "with_it": 5.23}, "wavenumbers_cm-1": "151 207 276 477 528 629 754 756 932 1114 1174 1524 1556 2137 2148", "to_the_nearest_spectators_Å": ["Si1–F(l) 3.29", "Si1–F(l) 3.30", "H5–F(l) 3.32"], "structure_Å": "Si1 0.00 0.00 1.73; H2 1.11 0.41 2.64; H3 -0.59 1.56 1.39; H4 0.59 -1.56 1.39; H5 -1.12 -0.40 2.63; Mo(s) 0.41 -1.49 -0.41; Mo(s) -0.40 1.50 -0.42; Si(s) -2.00 -0.69 -0.05; Si(s) 2.01 0.69 -0.06; F(l) -2.75 1.30 2.99; F(l) 2.75 -1.32 2.98; F(l) -2.86 -3.23 2.52"}, "run_times": ["a search for a fragment's layers with the learned potential PET-MAD (120 atoms): 2,661 s on 16 vCPUs (AMD EPYC).", "anneals by molecular dynamics, and relaxations with a learned potential, and not DFT (92 atoms): 115 s on one shared H100.", "relaxations with a learned potential, and not DFT, 2 runs (92 to 97 atoms): 1 to 2 s each on one shared H100.", "rev-vdW-DF2 relaxation of a slab in our DFT code, 10 runs (92 to 97 atoms): 83 to 316 s each on 16 vCPUs (AMD EPYC, Intel Xeon).", "rev-vdW-DF2 single point on a slab in our DFT code, with a search for lower electronic states, 5 runs (92 to 97 atoms): 29 to 710 s each on 16 vCPUs (AMD EPYC, Intel Xeon).", "a search for a fragment's poses with the learned potential PET-MAD (77 atoms): 244 s on 16 vCPUs (AMD EPYC).", "a search for a fragment's poses among spectators with the learned potential PET-MAD (97 atoms): 1,210 s on 16 vCPUs (Intel Xeon).", "r²SCAN+rVV10 single point on a slab in our DFT code, with a search for lower electronic states, 3 runs (92 to 97 atoms): 159 to 309 s each on 16 vCPUs (AMD EPYC, Intel Xeon).", "optB88-vdW single point on a slab in our DFT code, with a search for lower electronic states, 3 runs (92 to 97 atoms): 55 to 309 s each on 16 vCPUs (AMD EPYC, Intel Xeon).", "RPBE single point on a slab in our DFT code, with a search for lower electronic states, 3 runs (92 to 97 atoms): 66 to 93 s each on 16 vCPUs (Intel Xeon).", "rev-vdW-DF2 force constants of an adsorbate by finite differences in our DFT code (97 atoms): 735 s on 16 vCPUs (Intel Xeon).", "rev-vdW-DF2 relaxation with a molecule's height held in our DFT code, with the learned potential PET-MAD choosing the steps, 2 runs (97 atoms): 96 to 265 s each on 16 vCPUs (AMD EPYC, Intel Xeon)."]}